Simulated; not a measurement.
{"material": "amorphous SiO₂/largely crystalline HfO₂ with an oxide layer of 75% Ag and 25% Be", "family": "dipole layers between amorphous silica and largely crystalline hafnia", "design": {"dopant": "Be", "codopant": "Ag", "share": 75}, "added_cations_1e14_per_cm2": {"Ag": 5.44, "Be": 1.81}, "method": "Learned potentials made this structure. NEP89 quenched the two films, and PET-MAD relaxed them, and then, with every mass set to 25 u, melted the middle of the stack at 5000 K, held it at 3200 K for 4.5 ps, cooled it to 1400 K in 9 ps and then to 100 K, and relaxed it. r²SCAN at 500 eV (PAW, Γ point, dipole correction) then relaxed it for up to 12 steps, towards 0.12 eV/Å. Atoms tagged 0 stayed where the potentials put them, and those tagged 2 moved as one body. The undoped stacks' and crystalline oxides' values were calculated beforehand in the DFT code, with the same PAW files. A threshold shift is the vacuum step of a blank, which is the same stack with a layer of HfO₂, less this stack's.", "check_against_measurements": "This method missed its check: for six elements, differences between mean shifts were 0.32 V off, where 0.25 was allowed and predicting no change gives 0.44. That supports a large change's direction, and not its size. The other quantities are unchecked. No measured shift was compared for Ag. No measured shift was compared for Be.", "limits": "There is no silicon channel, gate metal or fixed charge, and the layer was put at the interface by hand. The potentials have no explicit long-range electrostatics. PET-MAD's energies favour large dipoles more than r²SCAN's do, so it probably exaggerates differences between layers. The slab's free faces can set its gap. The melt's height is fixed by an assumed volume for each oxide, which the added thickness mostly repeats.", "note": "This is one small glass. Its step scatters from glass to glass by 0.6 to 1.2 V, depending on the layer, so only the mean of many is a prediction. A state's shares are as the DFT code divides it among the atoms, and another division would give other shares.", "zero_of_the_shifts": "The blank only adds HfO₂ to HfO₂, which should shift nothing, yet its vacuum step lies 0.26 ± 0.05 V from that of the stack with no layer, for an unknown cause. So the zero of these shifts is unsure by about that much, and those from the blank were mostly more negative than the measured ones.", "threshold_shift_of_all_cells_V": {"mean": -0.872, "standard_error": 0.078, "cells": 122, "mean_from_the_stack_with_no_layer": -0.612}, "r2SCAN": {"vacuum_step_hafnia_less_silica_eV": -1.103, "slab_gap_eV": 2.43, "highest_filled_state_shares": {"O": 0.32, "Si": 0.02, "Hf": 0.01, "Ag": 0.65, "Be": 0.0}, "lowest_empty_state_shares": {"O": 0.47, "Si": 0.04, "Hf": 0.12, "Ag": 0.36, "Be": 0.02}, "threshold_shift_V": -0.486, "largest_force_left_eV_per_angstrom": 0.24, "dopants": {"Ag": {"effective_coordination_number": 2.98, "oxygen_bond_angstrom": 2.273, "share_of_its_oxygens_on_Si": 0.67, "share_of_its_oxygens_on_Hf": 0.67}, "Be": {"effective_coordination_number": 2.75, "oxygen_bond_angstrom": 1.563, "share_of_its_oxygens_on_Si": 0.5, "share_of_its_oxygens_on_Hf": 0.5}}, "Si_O_Si_bridges": 41, "oxygens_on_one_Si": 14, "O_O_bonds": 0}, "structure_from_the_learned_potentials": {"cell_angstrom": [10.5, 10.5, 28.0], "elements": "O Si O O Si O O O O O O O Si Si O O Si Si O O Si O O O O O O Si Si O Si Si O Si Si Si O Si O O O Si Si O O O O O Si Si O O Si Si O O O O O O Si O O O O Si O O O O Si O O O O Hf O O Hf O O O O O O O Hf O O O O O O Hf O O O O Hf O O O Hf Hf O O Hf Hf O O O O O O O O Hf O Hf O Hf Hf O Hf O Hf O Hf O Hf Hf O Hf O O Hf O Hf Hf O O Hf O Hf Ag O O Be O Ag Ag Ag O Ag Ag Be O", "tags": "1110101000100111000001001001111110110001010111110001001000010100101100101222221122111122212121221122121111222111111212221222212121112121222112111111111111111", "positions_angstrom": [[1.958, 4.022, 9.974], [3.52, 0.452, 13.729], [0.62, 3.785, 12.313], [10.174, 3.996, 5.139], [7.75, 3.94, 12.468], [6.128, 1.006, 5.616], [3.044, 1.727, 9.83], [4.032, 7.667, 8.24], [0.287, 7.834, 7.454], [8.171, 8.088, 7.804], [7.836, 5.425, 11.785], [9.475, 1.37, 5.53], [5.433, 10.312, 6.511], [3.315, 3.529, 9.342], [10.028, 8.622, 9.774], [0.198, 2.025, 10.258], [9.619, 8.668, 8.204], [2.504, 10.096, 6.772], [2.319, 4.42, 5.517], [2.261, 8.677, 5.97], [0.765, 8.012, 5.91], [6.9, 6.981, 9.868], [1.303, 0.606, 6.399], [10.314, 9.224, 5.299], [9.287, 0.385, 11.743], [5.412, 8.695, 6.193], [7.575, 3.194, 5.44], [2.506, 5.795, 15.876], [4.242, 0.698, 10.621], [4.59, 3.859, 10.227], [6.713, 6.55, 11.431], [0.879, 8.747, 10.713], [10.04, 4.403, 9.801], [4.936, 7.294, 6.936], [4.894, 4.26, 11.798], [0.585, 3.669, 10.776], [6.409, 2.52, 7.743], [6.594, 1.3, 8.804], [6.242, 6.45, 7.383], [2.156, 4.311, 15.377], [8.523, 5.543, 8.362], [9.059, 1.587, 10.735], [10.264, 0.127, 6.183], [8.095, 1.276, 9.448], [1.345, 6.331, 16.86], [4.522, 0.993, 14.933], [6.685, 7.814, 12.393], [5.236, 5.849, 11.689], [9.132, 2.937, 5.847], [0.816, 5.0, 5.771], [6.099, 10.469, 7.994], [2.14, 7.896, 10.068], [6.217, 2.586, 6.118], [9.75, 4.507, 8.236], [2.993, 9.453, 13.825], [9.269, 3.171, 7.451], [0.504, 5.069, 7.369], [4.152, 6.164, 6.059], [0.719, 6.55, 5.206], [4.214, 9.628, 10.192], [3.755, 4.588, 6.29], [3.71, 3.895, 12.802], [2.544, 9.824, 8.364], [3.454, 4.271, 7.854], [1.427, 10.266, 10.808], [7.463, 6.754, 8.376], [6.197, 3.455, 12.302], [10.02, 1.974, 16.143], [3.888, 0.28, 6.37], [4.923, 3.544, 5.791], [3.28, 8.684, 9.25], [9.679, 10.195, 7.646], [3.918, 0.742, 19.056], [2.77, 2.517, 20.841], [0.045, 2.509, 21.036], [4.175, 7.758, 21.331], [2.803, 0.76, 22.792], [8.054, 0.76, 22.793], [10.424, 7.835, 17.202], [6.001, 7.29, 15.913], [0.038, 6.005, 21.04], [8.049, 4.259, 22.807], [1.424, 4.306, 18.779], [5.072, 4.017, 15.386], [1.296, 1.006, 18.812], [3.72, 5.848, 17.039], [9.422, 4.256, 21.332], [2.799, 4.257, 22.802], [0.364, 0.754, 22.851], [0.122, 8.161, 15.195], [2.762, 6.003, 20.844], [5.607, 1.363, 10.087], [8.012, 6.003, 20.846], [8.13, 5.941, 18.678], [8.021, 2.519, 20.846], [0.045, 9.503, 21.033], [6.141, 2.24, 17.437], [1.344, 7.773, 18.871], [1.512, 2.508, 22.424], [8.051, 7.756, 22.797], [2.731, 6.729, 14.584], [5.61, 7.763, 22.861], [5.24, 7.956, 17.501], [3.518, 3.122, 14.613], [1.104, 9.652, 17.165], [6.759, 7.652, 18.805], [4.175, 4.26, 21.331], [6.763, 2.511, 22.428], [5.291, 9.508, 21.04], [9.047, 9.52, 17.229], [3.766, 9.404, 17.099], [9.045, 6.39, 17.011], [9.229, 7.801, 19.211], [4.003, 4.181, 19.166], [4.149, 0.768, 12.227], [0.36, 7.757, 22.856], [5.121, 4.002, 17.366], [5.614, 0.76, 22.854], [9.426, 7.754, 21.329], [5.608, 4.259, 22.86], [7.824, 9.352, 18.768], [4.18, 0.761, 21.328], [2.799, 7.756, 22.799], [6.758, 6.008, 22.432], [5.296, 2.512, 21.039], [10.272, 0.658, 17.474], [5.288, 6.011, 21.045], [2.468, 9.525, 18.669], [2.769, 9.507, 20.843], [2.424, 6.045, 18.753], [1.509, 8.153, 13.923], [6.506, 5.184, 17.945], [1.511, 9.504, 22.424], [0.608, 8.136, 12.171], [8.021, 9.507, 20.844], [2.46, 2.662, 18.797], [0.357, 4.255, 22.858], [9.432, 0.756, 21.326], [6.761, 9.508, 22.426], [8.911, 1.024, 19.073], [3.886, 7.706, 19.156], [1.507, 6.003, 22.428], [6.209, 9.872, 17.661], [4.79, 0.776, 17.114], [7.426, 5.709, 15.217], [3.467, 2.469, 17.022], [8.551, 2.896, 11.503], [8.49, 2.583, 19.35], [8.922, 4.069, 19.195], [5.12, 7.347, 13.947], [0.411, 0.954, 13.095], [10.471, 3.371, 14.426], [8.206, 3.972, 14.001], [8.014, 9.324, 12.145], [7.856, 2.715, 15.99], [1.504, 1.101, 10.18], [2.311, 1.52, 13.957]]}, "structure_after_r2SCAN": {"cell_angstrom": [10.5, 10.5, 28.0], "elements": "O Si O O Si O O O O O O O Si Si O O Si Si O O Si O O O O O O Si Si O Si Si O Si Si Si O Si O O O Si Si O O O O O Si Si O O Si Si O O O O O O Si O O O O Si O O O O Si O O O O Hf O O Hf O O O O O O O Hf O O O O O O Hf O O O O Hf O O O Hf Hf O O Hf Hf O O O O O O O O Hf O Hf O Hf Hf O Hf O Hf O Hf O Hf Hf O Hf O O Hf O Hf Hf O O Hf O Hf Ag O O Be O Ag Ag Ag O Ag Ag Be O", "tags": "1110101000100111000001001001111110110001010111110001001000010100101100101222221122111122212121221122121111222111111212221222212121112121222112111111111111111", "positions_angstrom": [[1.935, 4.019, 9.947], [3.283, 0.586, 13.56], [0.607, 4.015, 12.299], [10.174, 3.996, 5.139], [7.638, 3.978, 12.426], [6.128, 1.006, 5.616], [3.009, 1.742, 9.75], [4.032, 7.667, 8.24], [0.287, 7.834, 7.454], [8.171, 8.088, 7.804], [7.781, 5.432, 11.709], [9.475, 1.37, 5.53], [5.433, 10.312, 6.511], [3.284, 3.52, 9.317], [9.998, 8.646, 9.759], [0.18, 2.074, 10.361], [9.619, 8.668, 8.204], [2.504, 10.096, 6.772], [2.319, 4.42, 5.517], [2.261, 8.677, 5.97], [0.765, 8.012, 5.91], [6.886, 7.032, 9.85], [1.303, 0.606, 6.399], [10.314, 9.224, 5.299], [9.295, 0.405, 11.794], [5.412, 8.695, 6.193], [7.575, 3.194, 5.44], [2.231, 5.971, 15.627], [4.196, 0.719, 10.54], [4.583, 3.878, 10.148], [6.678, 6.587, 11.403], [0.855, 8.776, 10.66], [10.01, 4.399, 9.794], [4.936, 7.294, 6.936], [4.823, 4.331, 11.706], [0.573, 3.739, 10.793], [6.409, 2.52, 7.743], [6.594, 1.3, 8.804], [6.242, 6.45, 7.383], [1.881, 4.469, 15.194], [8.523, 5.543, 8.362], [9.045, 1.606, 10.795], [10.264, 0.127, 6.183], [8.085, 1.299, 9.486], [1.059, 6.538, 16.577], [4.262, 1.134, 14.775], [6.692, 7.814, 12.408], [5.189, 5.908, 11.602], [9.132, 2.937, 5.847], [0.816, 5.0, 5.771], [6.099, 10.469, 7.994], [2.119, 7.902, 10.051], [6.217, 2.586, 6.118], [9.75, 4.507, 8.236], [2.816, 9.564, 13.668], [9.269, 3.171, 7.451], [0.504, 5.069, 7.369], [4.152, 6.164, 6.059], [0.719, 6.55, 5.206], [4.21, 9.631, 10.18], [3.755, 4.588, 6.29], [3.556, 3.99, 12.606], [2.544, 9.824, 8.364], [3.454, 4.271, 7.854], [1.413, 10.279, 10.766], [7.463, 6.754, 8.376], [6.092, 3.499, 12.252], [9.716, 2.005, 15.803], [3.888, 0.28, 6.37], [4.923, 3.544, 5.791], [3.273, 8.679, 9.245], [9.679, 10.195, 7.646], [3.546, 0.896, 18.808], [2.374, 2.688, 20.555], [-0.352, 2.679, 20.75], [3.778, 7.929, 21.045], [2.406, 0.93, 22.506], [7.658, 0.931, 22.506], [10.069, 7.983, 16.955], [5.607, 7.556, 15.533], [-0.358, 6.176, 20.754], [7.652, 4.43, 22.521], [1.064, 4.488, 18.465], [4.767, 4.111, 15.163], [0.921, 1.194, 18.551], [3.432, 6.05, 16.786], [9.025, 4.426, 21.045], [2.402, 4.428, 22.516], [-0.033, 0.924, 22.565], [-0.223, 8.364, 14.973], [2.365, 6.173, 20.558], [5.575, 1.375, 10.053], [7.615, 6.174, 20.56], [7.774, 6.096, 18.375], [7.625, 2.69, 20.56], [-0.352, 9.674, 20.746], [5.814, 2.398, 17.3], [0.976, 7.925, 18.625], [1.116, 2.678, 22.138], [7.655, 7.927, 22.511], [2.465, 6.867, 14.327], [5.213, 7.934, 22.575], [4.885, 8.083, 17.173], [3.193, 3.242, 14.385], [0.763, 9.808, 16.926], [6.408, 7.8, 18.469], [3.778, 4.43, 21.045], [6.367, 2.682, 22.142], [4.894, 9.678, 20.753], [8.7, 9.663, 16.965], [3.419, 9.568, 16.833], [8.75, 6.501, 16.744], [8.858, 7.959, 18.932], [3.63, 4.362, 18.895], [4.034, 0.859, 12.127], [-0.037, 7.927, 22.57], [4.792, 4.14, 17.124], [5.218, 0.93, 22.568], [9.03, 7.925, 21.042], [5.211, 4.43, 22.574], [7.456, 9.506, 18.482], [3.784, 0.932, 21.041], [2.403, 7.927, 22.512], [6.362, 6.179, 22.145], [4.899, 2.683, 20.752], [9.915, 0.789, 17.231], [4.891, 6.182, 20.759], [2.129, 9.671, 18.401], [2.372, 9.677, 20.557], [2.077, 6.22, 18.48], [1.257, 8.324, 13.809], [6.159, 5.388, 17.584], [1.114, 9.674, 22.137], [0.474, 8.119, 12.066], [7.624, 9.677, 20.558], [2.087, 2.839, 18.51], [-0.04, 4.426, 22.571], [9.035, 0.926, 21.04], [6.365, 9.679, 22.139], [8.526, 1.195, 18.791], [3.522, 7.884, 18.883], [1.111, 6.174, 22.142], [5.866, 10.029, 17.386], [4.467, 0.925, 16.896], [7.021, 6.005, 14.832], [3.131, 2.617, 16.768], [8.498, 2.898, 11.57], [8.073, 2.738, 19.062], [8.522, 4.217, 18.902], [4.766, 8.101, 13.518], [-0.313, 1.163, 13.728], [10.241, 3.967, 14.386], [8.003, 4.088, 13.986], [8.004, 9.357, 12.181], [7.46, 2.837, 15.78], [1.459, 1.145, 10.23], [2.057, 1.625, 13.695]]}, "run_times": ["melt and quench of 2 cells with the learned potential PET-MAD, 64 runs (157 atoms): 2,013 to 5,368 s each on 4 vCPUs (AMD EPYC, Intel Xeon).", "r²SCAN relaxation, 124 runs (157 atoms): 107 to 749 s each on 16 vCPUs (AMD EPYC, Intel Xeon).", "HSE06 single point, 4 runs (157 atoms): 592 to 692 s each on 16 vCPUs (AMD EPYC)."]}